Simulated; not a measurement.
{"formula": "NaBa4Mn2O9", "space_group": "P321", "property": "Bader charges", "method": {"name": "r²SCAN+U (U = 1.7 eV on Mn), with Bader's analysis of the density", "program": "our DFT code", "known_error": "In our tests on over 100 crystals, our DFT code's and VASP's mean charges of an element differed by 0.01 e in the median, and by about 0.3 e at most, in perchlorates, where our DFT code's match a calculation with all the electrons."}, "notes": ["Sites are numbered by element in the order of the structure's list, and are given only where an element's atoms differ by 0.05 e or more.", "A Bader charge is not an oxidation state: in a salt it's usually smaller, and in an alloy it also counts how the atoms share the space.", "Our own script averages the atoms' charges, and gives any maximum of the density on a bond between two like atoms of a non-metal or metalloid to those atoms.", "Electrons between the atoms, as in an electride, count as an atom's unless the density has a maximum there.", "The remaining notes are on the crystal's structure and ground state.", "r²SCAN+U can choose the wrong magnetic order, or give one to a crystal that really has none."], "caution": "The crystal's structure or ground state is in some doubt; see the notes after the results.", "structure": {"cell": {"a": 10.047, "c": 8.206}, "sites": [["Na", "1a", 0, 0, 0], ["Na", "2d", "1/3", "2/3", 0.2437], ["Ba", "3e", 0.3553, 0, 0], ["Ba", "3f", 0.3259, 0, 0.5], ["Ba", "6g", 0.0238, 0.6879, 0.746], ["Mn", "2c", 0, 0, 0.3385], ["Mn", "2d", "1/3", "2/3", 0.5785], ["Mn", "2d", "1/3", "2/3", 0.9067], ["O", "3f", 0.8558, 0, 0.5], ["O", "6g", 0.0074, 0.1619, 0.219], ["O", "6g", 0.1815, 0.5257, 0.7451], ["O", "6g", 0.1823, 0.673, 0.4643], ["O", "6g", 0.1837, 0.6791, 0.0289]], "relaxed_in": "r²SCAN+U (U = 1.7 eV on Mn)", "starting_structure": "a calculated one from the Materials Project"}, "values": {"mean_charges_e": {"Na": 0.86, "Ba": 1.57, "Mn": 1.96, "O": -1.23}, "charges_of_unlike_sites_e": {"O1": -1.21, "O2": -1.26, "O3": -1.23, "O4": -1.18, "O5": -1.25}, "mean_basin_volumes_Å3": {"Na": 8.2, "Ba": 23.2, "Mn": 6.6, "O": 13.9}}, "ground_state": {"method": "r²SCAN+U", "program": "our DFT code", "energy_above_hull_meV_per_atom": 0, "magnetic_order": "ferromagnetic"}, "notes_on_the_results": {"notes": ["The remaining notes are on the crystal's structure and ground state.", "The Mn ions lie on a symmetry axis and, by a rough count from the net moment, may have their d level partly filled. Uniform strains that split it led to no clearly lower state, but no run started from a Jahn–Teller distortion that alternates from ion to ion. So r²SCAN+U could have missed a gap that needs such a distortion, or an order of the orbitals or charges.", "The ground state's Fermi level lies about 0.2 eV below a gap of about 2.7 eV, with 3 holes between them for every 48 atoms.", "The crystal comes out as a metal with its U, which suits insulators: a U favours moments, and an order of charges or orbitals that would open a gap can be missed."]}, "run_times": {"this_property": ["Our DFT code, r²SCAN+U single point with Bader charges (48 atoms, 180 k-points, spin-polarised): 7.0 min on 16 vCPUs (AMD EPYC)."]}}